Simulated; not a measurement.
{"formula": "Bi2CrO6", "space_group": "Aea2", "property": "band gap under pressure", "method": {"name": "r²SCAN, from cells of slightly less and more volume with the shape and atoms relaxed, at 0 K", "program": "dft", "known_error": "In our tests of r²SCAN on nine mostly stiff crystals without moments, the gap's dE/d ln V was on average 1.0 eV from the measured one and its dE/dP 7 meV per GPa, though a soft crystal's error per GPa can be many times that."}, "notes": ["The slopes leave out spin–orbit coupling, which can change them.", "The remaining notes are on the crystal's structure and ground state.", "The gap in r²SCAN is typically 20 to 30% too narrow, by our tests."], "caution": "Some of these results are doubtful; see the notes after them.", "structure": {"cell": {"a": 5.766, "b": 15.079, "c": 5.73}, "sites": [["Bi", "8b", 0.0161, 0.1693, 0], ["Cr", "4a", 0, 0, 0.5092], ["O", "8b", 0.1426, 0.0769, 0.6622], ["O", "8b", 0.1708, 0.4399, 0.8475], ["O", "8b", 0.2296, 0.248, 0.2776]], "relaxed_in": "r²SCAN", "starting_structure": "a guess, made by putting other elements into another crystal's structure, and relaxing or resizing it with learned potentials"}, "values": {"gap_slope_with_pressure_meV_per_GPa": null, "gap_slope_with_log_volume_eV": null, "least_direct_gap_slope_with_log_volume_eV": null, "hydrostatic_bulk_modulus_GPa": null}, "ground_state": {"method": "r²SCAN", "program": "dft", "energy_above_hull_meV_per_atom": 24, "band_gap_eV": 1.84, "band_gap_with_spin_orbit_eV": 1.76, "magnetic_order": "none"}, "notes_on_the_results": {"notes": ["Under pressure the structure rearranges, with atoms moving by up to 0.16 Å, so the numbers that follow may be far off, and don't count as results. With 2% less and more volume (steps of 0.02 in ln V), and the shape and atoms relaxed, the pressure changes by +1.22 and −0.10 GPa, which is a bulk modulus of 33.0 GPa. Each 1% of volume changes a by 0.53%, b by 0.11% and c by 0.36%. The r²SCAN gap changes by −39 meV when squeezed and by −30 meV when stretched. Those make no single slope. The squeezed side alone gives a dE/d ln V of 1.96 eV and the stretched side −1.51, and neither counts as a result. The least direct gap changes by −100 meV when squeezed and by +33 meV when stretched. Those make no single slope. The squeezed side alone gives a dE/d ln V of 5.02 eV and the stretched side 1.64, and neither counts as a result.", "Its elastic constants didn't settle whether the structure is mechanically stable, and these results are for it with its symmetry kept."]}, "run_times": {"this_property": ["r²SCAN relaxation in a fixed cell, 8 runs (18 atoms, 160 k-points): from 16 s (1 step) to 48 s (9 steps) on 16 vCPUs (AMD EPYC), summing to 5.0 min.", "r²SCAN single point with band energies, 3 runs (18 atoms, 36 k-points): from 25 s (bands at 39 k-points) to 27 s (bands at 40 k-points) on 4 vCPUs (AMD EPYC), summing to 78 s.", "Together these used 84 vCPU-minutes."]}}